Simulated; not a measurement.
{"formula": "ZnGa2SiAs4", "space_group": "I-42m", "property": "point defect", "of": {"defect": "Si vacancy"}, "method": {"name": "HSE06 supercell at one k-point, with the atoms held where r²SCAN left them after a search in PBEsol, and corrected for its size", "program": "VASP 6.6.1, with our DFT code for the band gap and the permittivities, and pydefect 0.10.1 for the correction", "known_error": "This sort of defect wasn't checked systematically, but donors' levels deeper than 0.1 eV were 0.3 eV from measured ones on average, and anion vacancies' 0.5 eV."}, "notes": ["The remaining notes are on the crystal's structure and ground state.", "The gap in r²SCAN is typically 20 to 30% too narrow, by our tests."], "caution": "Some of these results are doubtful; see the notes after them.", "values": {"host_band_gap_eV": 1.68, "stable_charges": [2, 0, -3, -4], "further_charges_may_be_stable": true, "transition_levels": [{"charges": "+2/0", "above_valence_band_eV": 0.48, "below_conduction_band_eV": 1.2}, {"charges": "0/-3", "above_valence_band_eV": 1.23, "below_conduction_band_eV": 0.45}, {"charges": "-3/-4", "above_valence_band_eV": null, "below_conduction_band_eV": null}]}, "structure": {"cell": {"a": 5.637, "c": 11.126}, "sites": [["Zn", "2a", 0, 0, 0], ["Ga", "4d", 0, 0.5, 0.25], ["Si", "2b", 0, 0, 0.5], ["As", "8i", 0.2435, 0.2435, 0.3781]], "relaxed_in": "r²SCAN", "starting_structure": "a calculated one from the Alexandria database"}, "ground_state": {"method": "r²SCAN", "program": "our DFT code", "energy_above_hull_meV_per_atom": 1, "magnetic_order": "none"}, "notes_on_the_results": {"notes": ["Charges from +2 to −4 were calculated, in a supercell of 48 atoms whose images lie 10.5 Å apart. There, at one mean-value k-point, away from Γ, VASP relaxed 42 defect structures with PBEsol, and then, with r²SCAN, the best at each charge that the defect held. A relaxation stops, often at its first step in the second functional, once it is predicted to gain under 4 meV more in the first or 8 meV in the second, and that gain is counted. One that runs out of steps may have up to 50 meV left. The size correction (after Kumagai and Oba) uses a static permittivity of 13.1.", "VASP then ran HSE06 on seven of the defect's structures and on the perfect cell, with the atoms held. Those are the states that were stable in r²SCAN or might become so, and the hybrid hasn't tested any other charge. The valence-band top is the perfect cell's highest level, moved by r²SCAN's step from its k-point to the true top, and the gap of 1.7 eV is HSE06's by our DFT code.", "A hybrid can put a charge's structures and spins in another order than r²SCAN does, and tends to favour bonds between anions. So any other one that r²SCAN had relaxed was to be repeated too, if by r²SCAN's differences of energy it would come within 0.2 eV of being stable in HSE06, or within 0.8 eV where it has more such bonds than r²SCAN's choice. That added three runs, at a charge of −2, but none of them changes the stable states.", "As the Fermi level rises through the gap, the defect's charge goes from +2 to 0, then −3, then −4. (+2/0) lies 0.48 eV above the valence-band top and 1.20 eV below the conduction-band bottom. It takes more than one electron at once (negative U), and there the charge +1 lies 0.21 eV higher. (0/−3) lies 1.23 eV above the valence-band top and 0.45 eV below the conduction-band bottom.", "At a charge of −4, its 4 nearest As (at first 2.37 Å away) move about 0.25 Å inwards. At a charge of −3, with one unpaired electron and 58% of the atoms' spin on two As, its 4 nearest As (at first 2.37 Å away) move about 0.2 Å inwards. At a charge of 0, one As atom nearby moves 2.2 Å, into the empty site, and then has 3 As at 2.46 to 2.49 Å. At a charge of +2, one As atom nearby moves 2.1 Å, into the empty site, and then has 3 As at 2.46 Å.", "At a charge of −2 or above, the vacancy's holes can bond the anions around it in many ways. So further starting structures brought those anions together, or moved one towards the empty site. The most promising new structures, if any, were also relaxed in r²SCAN, and count where it finds them clearly lower. A still lower one isn't ruled out. That near the conduction-band bottom, and at so high a charge, (−3/−4) may not lie in the gap at all, given the error of the correction for the cell's size.", "At a charge of 0 and +2 it has in effect become As on Si's site beside a vacancy of As. No barrier to that change was calculated, so a plain vacancy may persist, with other levels. Only the nearest neighbours are listed, so longer bonds may be left out.", "Separate calculations, on this crystal or similar ones, suggest that, at a charge of −3 or −4, the vacancy may have a lower structure than this search found, in which an atom of another element has left its own site for the empty one. So the values that this is estimated to change most aren't given, and others may be off by some tenths of an eV. The other values and notes are for the structures that were found, which may persist behind a barrier that wasn't calculated."]}, "run_times": {"this_property": ["Our DFT code, r²SCAN single point (8 atoms, 75 k-points): 11 s on 4 vCPUs (AMD EPYC).", "Our DFT code, HSE06 single point with band energies (8 atoms, 5×5×5 k-mesh, bands at 3 k-points): 82 s on 16 vCPUs (AMD EPYC).", "Our DFT code, r²SCAN single point with band energies (8 atoms, 5×5×5 k-mesh, bands at 4 k-points): 11 s on 4 vCPUs (AMD EPYC).", "Our DFT code, r²SCAN DFPT Γ-point phonons, permittivity and Born charges with their ground state (8 atoms, 147 k-points, 8×8×8 k-mesh for the density and further k-points of its own for the field's response): 42 s on 16 vCPUs (AMD EPYC).", "pydefect, finite-size charge corrections, 48 runs: 2 to 4 s each on 4 vCPUs (AMD EPYC), summing to 2.1 min.", "Its runs, timed or not, include those on the perfect crystal, and the semilocal search for the defect's structures."]}}